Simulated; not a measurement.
{"formula": "Ca4NiZn", "space_group": "C2/c", "property": "orbital make-up of the electronic states", "method": {"name": "r²SCAN, with Löwdin's projections of the states", "program": "our DFT code", "known_error": "In our tests on 61 crystals, our DFT code and VASP agreed within 0.05 eV on a centre and 1 point on a share nine times in ten, but another choice of orbitals often changes a share by 10 to 60% of itself, and typically moves a centre by 0.1 eV, or by 0.3 for an early metal's d and 0.7 for a metal's p."}, "notes": ["Our DFT code projects the states on free atoms' orbitals, made orthogonal by Löwdin's method, and our own script averages over energy, so counts and shares are approximate.", "A shell's centre is the mean energy of the middle 80% of its filled states, over all its element's atoms, and its marks are the means around their 10% and 90% points. Its count includes its share of the bonds, so a formally empty shell has one too.", "In our tests against measurement (in arXiv:1505.05245 and arXiv:2007.11150), r²SCAN put the d states of Zn and Cd 1.6 to 3.2 eV too high.", "Energies are from the Fermi level, and states are counted down to −12 eV, or −17 for Zn 3d. A shell may have gaps between its marks, so its centre is a mean and needn't be a level. Weight in a distant band can pull a mark far out, and the centre too.", "Densities of states are of both spins, and are converged to about 5%, except beside narrow peaks and in dips. Those at the Fermi level are averaged over about 0.1 eV, so beside a steep edge they take in its tail.", "The empty d shell of Ca is projected on for the shares, and not for the counts.", "The d shell of Ca is wide enough to take in part of the neighbours' states, so its weight at the Fermi level can be too high."], "caution": "Some of these results are doubtful; see the notes after them.", "structure": {"cell": {"a": 9.286, "b": 13.657, "c": 6.452, "beta": 120.87}, "sites": [["Ca", "8f", 0.1192, 0.1743, 0.0881], ["Ca", "8f", 0.2095, 0.4373, 0.2905], ["Ni", "4e", 0, 0.0011, 0.25], ["Zn", "4e", 0, 0.6339, 0.25]], "relaxed_in": "r²SCAN", "starting_structure": "a calculated one from the Alexandria database"}, "values": {"filled_shells": {"Ni 3d": {"electrons_per_atom": 9.2, "centre_eV": -1.54, "lower_mark_eV": -1.9, "upper_mark_eV": -1.1}, "Zn 3d": {"electrons_per_atom": 10.0, "centre_eV": -7.25, "lower_mark_eV": -7.3, "upper_mark_eV": -7.2}}, "states_at_the_fermi_level_per_eV_per_atom": 0.6, "mean_states_per_eV_per_atom_in_ranges_from_the_fermi_level": {"−1.5 to 0 eV": 0.94, "−0.3 to 0 eV": 0.58, "0 to 0.3 eV": 0.83, "0 to 1.5 eV": 0.95}, "shares_at_the_fermi_level_percent": {"Ca 3d": 53, "Ni 3d": 6, "the rest": 41}, "states_at_the_fermi_level_per_eV_per_atom_of_its_element": {"Ca 3d": 0.48, "Ni 3d": 0.21, "Zn 3d": 0.004}}, "ground_state": {"method": "r²SCAN", "program": "our DFT code", "energy_above_hull_meV_per_atom": 67, "magnetic_order": "ferromagnetic", "kind_of_order_is_decided_in_this_method": false}, "notes_on_the_results": {"notes": ["Within 1.5 eV of the Fermi level the density of states, per eV and atom and averaged over about 0.1 eV, is highest (2.14) at −1.40 eV. It stays above half of that from −1.98 to −1.07 eV, which reaches beyond those 1.5 eV. Within 1.5 eV of the Fermi level it is lowest (0.53) at −0.80 eV.", "The rest of the states lies in shells that aren't named, such as most elements' outer s, or in no orbital, as between the atoms. At the Fermi level it is so large that the named shells are a poor description. Most metals' empty p shells aren't projected on, so their neighbours' counts and shares take in part of that weight.", "The remaining notes are on the crystal's structure and ground state.", "The magnetic order is undecided, since the lowest states are too close to rank with confidence. DFT often gives a metal weak moments that the real one lacks, so this one's may not be real."]}, "run_times": {"this_property": ["Our DFT code, r²SCAN single point with density of states, 2 runs (12 atoms, 6×6×6 k-mesh, 12×12×12 k-mesh for the density of states, spin-polarised): 3.8 to 5.4 min each on 16 vCPUs (AMD EPYC).", "Of these, the runs added for the analysis of the shells (methods run: r²SCAN) used 86 vCPU-minutes.", "Of these, the runs added for the analysis of the Fermi level (methods run: r²SCAN) used 61 vCPU-minutes.", "A calculation may also rest on runs that weren't added for it."]}}